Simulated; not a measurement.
{"formula": "MnScF5", "space_group": "C2/c", "property": "effective masses", "method": {"name": "r²SCAN+U without spin–orbit coupling or phonons, as the bare bands' conductivity masses, averaged over each edge's carriers at 300 K", "program": "The DFT code and BoltzTraP2 26.3.1"}, "notes": ["A carrier's mass is the harmonic mean over directions.", "The distance to the next band is the least at one k-point, among the states within 0.1 eV of the edge.", "The moments are held in their order, which a real crystal may have lost at 300 K. Another order, even of nearly the same energy, can halve or double a heavy mass.", "Values are capped at 50 mₑ. A heavier mass is only rough, and the interpolation's noise can make it far too light.", "These masses can depend strongly on the U, and with the same U two codes differed by a quarter in one of our tests. Real carriers in such a crystal may hop as small polarons, which are left out.", "Coordinates of k are in the reciprocal axes of the conventional cell.", "The remaining notes are on the crystal's structure and ground state.", "In our tests on five chlorides and bromides, the gap in r²SCAN with a U was up to 1.5 eV too narrow. We have tested no fluoride, whose gap may be several eV too narrow.", "r²SCAN+U can choose the wrong magnetic order, or give one to a crystal that really has none."], "caution": "Some of these results are doubtful; see the notes after them.", "values": {"electron_mass_mₑ": 4.1, "electron_masses_by_direction_mₑ": {"at 2° from c": 2.4, "along b": 5.5, "at 2° from the normal to the bc plane": 7.6}, "electron_density_of_states_mass_mₑ": 3.1, "effective_density_of_conduction_states_at_300_K_per_cm3": 1.4e+20, "conduction_bottom_at": "Γ", "distance_to_the_next_conduction_band_of_its_spin_eV": 0.08, "hole_mass_mₑ": "over 50", "hole_masses_by_direction_mₑ": {"at 10° from c": "over 50", "along b": "over 50", "at 10° from the normal to the bc plane": "over 50"}, "hole_density_of_states_mass_mₑ": 34, "effective_density_of_valence_states_at_300_K_per_cm3": 4.9e+21, "valence_top_at": "near k = (0.68, 0, −0.6)", "distance_to_the_next_valence_band_of_its_spin_eV": 0.84}, "structure": {"cell": {"a": 8.868, "b": 6.446, "c": 7.732, "beta": 116.11}, "sites": [["Mn", "4e", 0, 0.4698, 0.25], ["Sc", "4a", 0, 0, 0], ["F", "4e", 0, 0.1072, 0.25], ["F", "8f", 0.0245, 0.3026, 0.9579], ["F", "8f", 0.2467, 0.0431, 0.6349]], "relaxed_in": "r²SCAN+U (U = 1.7 eV on Mn)", "starting_structure": "a calculated one from the Alexandria database"}, "ground_state": {"method": "r²SCAN+U", "program": "dft", "energy_above_hull_meV_per_atom": 42, "magnetic_order": "antiferromagnetic"}, "notes_on_the_results": {"notes": ["Holes, whose edge lies at a point near k = (0.68, 0, −0.6): 150 mₑ at 10° from c, 170 along b and 230 at 10° from the normal to the bc plane, with a harmonic mean of 180. Their density-of-states mass, with all bands and valleys, is 33.6 mₑ. At the edge's own wavevector, the next band of its spin lies 0.89 eV lower. Among the states within 0.1 eV of the edge, that vertical distance falls to about 0.84 eV."], "on_the_method": {"known_error": "We have no test on magnets or on bands as narrow as its electrons' and holes', whose masses depend strongly on the functional and the U, and whose real carriers often hop as small polarons."}}, "run_times": {"this_property": ["r²SCAN+U single point with band energies, 6 runs (14 atoms, 245 k-points, spin-polarised): from 16 s (bands at 1 k-point) to 61 s (bands at 320 k-points) on 16 vCPUs (AMD EPYC), summing to 3.7 min.", "BoltzTraP2, band interpolation and Boltzmann transport (14 atoms, 10 bands, 365 irreducible k-points): 8 s on 4 vCPUs (AMD EPYC).", "Together these used 59 vCPU-minutes."]}}